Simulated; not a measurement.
{"formula": "PdAuSi", "space_group": "F-43m", "property": "plasma frequency and Fermi velocity", "method": {"name": "r²SCAN", "program": "The DFT code and BoltzTraP2 26.3.1", "known_error": "In our tests on 28 metals, its plasma frequencies missed the measured ones by 13% in the median and were mostly too high, most of all in the magnets Fe and FeSn, at 1.7 and 2.6 times the measured."}, "notes": ["BoltzTraP2 interpolated the bands from 145 irreducible k-points. The sums over the Fermi surface are at 300 K, without spin–orbit coupling. The plasma frequency is Drude's, unscreened. All electrons are taken to have one mean free path λ, which isn't calculated. Correlations that make electrons heavier are left out."], "structure": {"cell": {"a": 5.829}, "sites": [["Pd", "4a", 0, 0, 0], ["Au", "4b", 0.5, 0.5, 0.5], ["Si", "4c", 0.25, 0.25, 0.25]], "relaxed_in": "r²SCAN", "starting_structure": "a calculated one from the Open Quantum Materials Database"}, "values": {"plasma_frequency_eV": 8.56, "rms_fermi_velocity_1e5_m_per_s": 10.4, "resistivity_times_mean_free_path_1e-16_ohm_m2": 7.08}, "ground_state": {"method": "r²SCAN", "program": "dft", "energy_above_hull_meV_per_atom": 79, "magnetic_order": "none"}, "notes_on_the_results": {"notes": ["On their own k-mesh, these sums have 0.43 states per eV and atom at the Fermi level."]}, "run_times": {"this_property": ["r²SCAN single point with band energies, 3 runs (3 atoms, 1,024 k-points): from 7 s (bands at 56 k-points) to 14 s (bands at 320 k-points) on 4 vCPUs (AMD EPYC), summing to 28 s.", "BoltzTraP2, band interpolation and Boltzmann transport, 2 runs (3 atoms, 3 bands): 9 s (56 irreducible k-points) and 11 s (145 irreducible k-points) on 4 vCPUs (AMD EPYC).", "Together these used 3.2 vCPU-minutes."]}}